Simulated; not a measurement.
{"formula": "Mn3O2F4", "space_group": "Pmn2_1", "property": "effective masses", "method": {"name": "r²SCAN+U without spin–orbit coupling or phonons, as the bare bands' conductivity masses, averaged over each edge's carriers at 300 K", "program": "The DFT code and BoltzTraP2 26.3.1"}, "notes": ["A carrier's mass is the harmonic mean over directions.", "The distance to the next band is the least at one k-point, among the states within 0.1 eV of the edge.", "A density-of-states mass is that of one band with both spins which would hold as many carriers.", "The moments are held in their order, which a real crystal may have lost at 300 K. Another order, even of nearly the same energy, can halve or double a heavy mass.", "These masses can depend strongly on the U, and with the same U two codes differed by a quarter in one of our tests. Real carriers in such a crystal may hop as small polarons, which are left out.", "Coordinates of k are in the reciprocal axes of the conventional cell.", "The remaining notes are on the crystal's structure and ground state.", "In our tests on five chlorides and bromides, the gap in r²SCAN with a U was up to 1.5 eV too narrow. We have tested no fluoride, whose gap may be several eV too narrow.", "r²SCAN+U can choose the wrong magnetic order, or give one to a crystal that really has none."], "caution": "Some of these results are doubtful; see the notes after them.", "structure": {"cell": {"a": 9.683, "b": 4.693, "c": 4.591}, "sites": [["Mn", "2a", 0, 0.2449, 0], ["Mn", "4b", 0.1742, 0.7087, 0.4646], ["O", "4b", 0.1712, 0.4426, 0.1576], ["F", "2a", 0, 0.5085, 0.6491], ["F", "2a", 0, 0.8991, 0.2861], ["F", "4b", 0.1605, 0.0145, 0.7583]], "relaxed_in": "r²SCAN+U (U = 1.7 eV on Mn)", "starting_structure": "a calculated one from the Materials Project"}, "values": {"electron_mass_mₑ": 1.4, "electron_masses_by_direction_mₑ": {"along c": 0.82, "along b": 2.0, "along a": 2.8}, "electron_density_of_states_mass_mₑ": 1.6, "effective_density_of_conduction_states_at_300_K_per_cm3": 5e+19, "conduction_bottom_at": "Γ", "distance_to_the_next_conduction_band_of_its_spin_eV": 0.0, "distance_to_the_conduction_bottom_of_the_other_spin_eV": 2.75, "hole_mass_mₑ": 3.5, "hole_masses_by_direction_mₑ": {"along b": 3.1, "along c": 3.8, "along a": 3.8}, "hole_density_of_states_mass_mₑ": 6.8, "effective_density_of_valence_states_at_300_K_per_cm3": 4.4e+20, "valence_top_at": "near k = (0, 0.14, 0)", "distance_to_the_next_valence_band_of_its_spin_eV": 0.0, "distance_to_the_valence_top_of_the_other_spin_eV": 1.71}, "ground_state": {"method": "r²SCAN+U", "program": "dft", "energy_above_hull_meV_per_atom": 44, "magnetic_order": "ferromagnetic"}, "notes_on_the_results": {"notes": ["The conduction band comes within 0.02 eV of its bottom at a point near k = (0.25, 0, 0) too.", "The valence band comes within 0.02 eV of its top at a point near k = (0.25, 0, 0) too.", "The gap of these bands, 0.34 eV, is well under HSE06's, 1.25, but HSE06 can overstate the gaps of such compounds, so either may be the nearer.", "The real crystal may be a metal, without these band edges.", "The remaining notes are on the crystal's structure and ground state.", "Another structure of this formula, one from the Materials Project in space group P4_2/mnm, lies 14 meV per atom below the crystal."], "on_the_method": {"known_error": "We have no test on magnets or on bands as narrow as its holes', whose masses depend strongly on the functional and the U, and whose real carriers often hop as small polarons."}}, "run_times": {"this_property": ["r²SCAN+U single point with band energies, 7 runs (18 atoms, 180 k-points, spin-polarised): from 12 s (bands at 2 k-points) to 1.8 min (bands at 320 k-points) on 16 vCPUs, summing to 5.7 min.", "BoltzTraP2, band interpolation and Boltzmann transport (18 atoms, 6 bands, 666 irreducible k-points): 32 s on 4 vCPUs (AMD EPYC).", "Together these used 93 vCPU-minutes."]}}